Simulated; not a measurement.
{"formula": "NaBa3AuO6", "space_group": "R-3c", "property": "relaxed structure and formation energy", "method": {"name": "r²SCAN", "program": "our DFT code", "known_error": "On oxides and halides in our tests, it missed measured formation enthalpies by 0.07 eV per atom and volumes by 1% on average. Its competing phases and elements may have used any of our builds. Put on one zero, their energies agreed within 0.13 meV per atom in nine of ten, but about one magnetic run in fifty ended in another state."}, "notes": ["A learned potential took the relaxation's first steps, and DFT finished it. No distortion of lower symmetry was looked for, except any that an order of spins or orbitals brings, so the crystal may be unstable against one.", "The values with spin–orbit coupling rest on a further run, with no atom moved. All the others leave it out. In our tests on six compounds, our DFT code and VASP differed by 0.01 eV per atom on average in the coupling's effect on the formation energy.", "The hull is built from a list of measured and predicted phases of these elements, in the same method. Most of those were relaxed by a learned potential and then loosely by DFT, which in a few left the potential's cell as it was.", "In our tests the cohesive energies of 22 transition metals missed by 0.4 eV per atom on average, and a compound carries its elements' errors in proportion.", "The formation energy is relative to bcc Na, bcc Ba, fcc Au and O₂ molecules.", "Our list of phases has no other structure of this formula, so none was compared.", "In our tests on compounds of Rh, Ir, Pd, Pt or Au with oxygen or a halogen, the gap in r²SCAN was typically 30 to 50% narrower than HSE06's, which may itself be too wide."], "values": {"formation_energy_eV_per_atom": -2.008, "energy_above_hull_meV_per_atom": 0, "cohesive_energy_eV_per_atom": 4.52, "band_gap_eV": 2.33, "gap_is_direct": true, "least_direct_gap_eV": 2.33, "density_g_per_cm3": 6.78, "volume_Å3_per_atom": 16.22, "magnetic_order": "none", "formation_energy_with_spin_orbit_eV_per_atom": -2.028, "band_gap_with_spin_orbit_eV": 2.35, "least_direct_gap_with_spin_orbit_eV": 2.35, "dimensions_of_bonding": 3, "is_polar": false, "nearest_neighbours_Å": {"Au–O": 2.04, "Na–O": 2.42, "Ba–O": 2.67}, "neighbours": {"Na": "6 O at 2.42 Å [distorted NaO₆ trigonal prism]", "Ba": "8 O at 2.67 to 2.89 Å", "Au": "6 O at 2.04 Å [AuO₆ octahedron]", "O": "1 Au at 2.04 Å, 1 Na at 2.42 Å and 4 Ba at 2.67 to 2.89 Å"}, "shortest_distances_of_other_pairs_Å": {"Na–Au": 2.99, "Ba–Au": 3.43, "Na–Ba": 3.62, "Ba–Ba": 3.84}, "lowest_mixture_of_other_formulas": [{"formula": "NaBa2AuO4", "space_group": "P4/mmm", "share_of_atoms": 0.727, "formation_energy_eV_per_atom": -1.955, "structure_is_from": "our own calculations"}, {"formula": "BaO2", "space_group": "I4/mmm", "share_of_atoms": 0.273, "formation_energy_eV_per_atom": -2.087, "structure_is_from": "the Materials Project"}], "energy_above_that_mixture_meV_per_atom": -17}, "structure": {"cell": {"a": 10.167, "c": 11.956}, "sites": [["Na", "6a", 0, 0, 0.25], ["Ba", "18e", 0.3559, 0, 0.25], ["Au", "6b", 0, 0, 0], ["O", "36f", 0.0164, 0.169, 0.3988]], "relaxed_in": "r²SCAN", "before_relaxation": {"source": "a guess, made by putting other elements into another crystal's structure, and relaxing or resizing it with learned potentials", "space_group": "R-3c", "cell": {"a": 10.152, "c": 12.021}, "sites": [["Na", "6a", 0, 0, 0.25], ["Ba", "18e", 0.3558, 0, 0.25], ["Au", "6b", 0, 0, 0], ["O", "36f", 0.0148, 0.1693, 0.3984]]}}, "notes_on_the_results": {"notes": ["Through its 6 O, Na shares faces with 2 Au, edges with 9 Ba, and corners with 6 Ba. Through its 8 O, Ba shares faces with 4 Ba and 2 Au, edges with 3 Na and 4 Ba, and corners with 2 Na, 4 Ba and 2 Au. Through its 6 O, Au shares faces with 2 Na and 6 Ba, and corners with 6 Ba.", "The relaxed crystal is itself among the listed phases, one built by analogy with a form of NaBa₃PdO₆.", "No moments survive from a start with parallel spins.", "The band gap is direct, at Γ."]}, "run_times": {"relaxation_and_ground_state": ["The learned potential PET-MAD, first guess at the structure, which DFT may not use (22 atoms): 18 s on 4 vCPUs (AMD EPYC).", "Our DFT code, r²SCAN single point, 3 runs (22 atoms): from 8 s (3×3×3 k-mesh) to 22 s (32 k-points, spin-polarised) on 4 vCPUs (AMD EPYC), summing to 49 s.", "Our DFT code, r²SCAN relaxation (22 atoms, 32 k-points, 5 steps): 9 s on 16 vCPUs (AMD EPYC).", "Our DFT code, r²SCAN single point with band energies (22 atoms, 32 k-points, bands at 42 k-points): 11 s on 16 vCPUs (AMD EPYC).", "Our DFT code, r²SCAN single point with band energies (22 atoms, 32 k-points, bands at 3 k-points): 13 s on 4 vCPUs (AMD EPYC).", "Our DFT code, r²SCAN+SOC single point with band energies (22 atoms, 3×3×3 k-mesh, bands at 9 k-points): 13 s on 16 vCPUs (AMD EPYC).", "Together these used 14 vCPU-minutes."]}}